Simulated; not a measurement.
{"formula": "VPN3", "space_group": "Amm2", "property": "magnetic ordering temperature, exchange couplings and magnons", "method": {"name": "r²SCAN linear response, with a classical Monte Carlo", "program": "The DFT code and UppASD 6.0.2"}, "notes": ["The spins are turned slightly, with all the electrons free to relax, and the energy is mapped on E = −Σ J e·e over pairs of unit vectors, so a positive J favours parallel spins.", "The Curie–Weiss temperature is much rougher than an ordering temperature, and can have the wrong sign where couplings compete.", "A coupling's neighbours are the number of such pairs that an atom of its first site has, on average.", "The remaining notes are on the crystal's structure and ground state.", "r²SCAN can give a metal moments that are too large, or that the real one lacks, and can choose the wrong order."], "caution": "Some of these results are doubtful; see the notes after them.", "structure": {"cell": {"a": 2.736, "b": 5.222, "c": 8.59}, "sites": [["V", "2a", 0, 0, 0], ["P", "2b", 0.5, 0, 0.3383], ["N", "2a", 0, 0, 0.2262], ["N", "4e", 0.5, 0.2411, 0.9395]], "relaxed_in": "r²SCAN", "starting_structure": "a calculated one from the Alexandria database"}, "values": {"curie_temperature_K": 121, "mean_field_temperature_K": 354, "curie_weiss_temperature_K": 354, "model_keeps_the_order": true, "magnon_bandwidth_meV": 544, "spin_wave_stiffness_meV_Å2": 179, "exchange_stiffness_pJ_per_m": 1.1, "mean_spins_with_what_they_induce_μB": {"V": 0.91}, "chief_couplings": [{"pair": "V–V", "distance_Å": 2.74, "neighbours": 2, "J_meV": 53.1}, {"pair": "V–V", "distance_Å": 5.03, "neighbours": 4, "J_meV": 2.8}, {"pair": "V–V", "distance_Å": 5.22, "neighbours": 2, "J_meV": 4.5}, {"pair": "V–V", "distance_Å": 5.47, "neighbours": 2, "J_meV": -15.4}, {"pair": "V–V", "distance_Å": 5.72, "neighbours": 8, "J_meV": -0.8}, {"pair": "V–V", "distance_Å": 7.56, "neighbours": 4, "J_meV": -2.3}]}, "ground_state": {"method": "r²SCAN", "program": "dft", "energy_above_hull_meV_per_atom": 61, "magnetic_order": "ferromagnetic", "kind_of_order_is_decided_in_this_method": false}, "notes_on_the_results": {"notes": ["In this calculation it is a metal.", "All of one atom's couplings add up to: V +91.5 meV. The model fades them out between 12 and 24 Å, and each sum is of the faded ones, though the chief couplings are given whole.", "In the model this order is stable against every small turn, so no spiral, canting or other order lies lower.", "Moments this small change their size as they turn, which the model leaves out, so the temperatures may be wrong by a factor of two or more. Couplings that oppose this order cancel 40% of those that favour it. The Monte Carlo's figure is sensitive to errors in that share.", "The magnons are from linear spin-wave theory without anisotropy. Their stiffness is the geometric mean of three principal values that run from 150 to 240 meV Å². The higher magnons would be broadened by the electrons' spin flips. The model holds these small moments at a fixed size, so its magnons may be far off.", "The response is on a k-mesh of 1,500 points, with a smearing of 0.1 eV.", "A metal's distant couplings converge slowly. In our test on 142 metals of up to 16 atoms, by the force theorem, a k-mesh 1.5 times as fine, with the couplings faded out by 36 Å, changed the mean-field temperature by a median 1%. It changed those stiffnesses and magnon speeds that we would give as values by a median 3%, and one in ten by over 14%, and it reversed the order's stability against small turns in 9 of the metals.", "The remaining notes are on the crystal's structure and ground state.", "The magnetic order is undecided, since the lowest states are too close to rank with confidence.", "The ground state's bands, in r²SCAN, touch or overlap only slightly, and that functional can close a real gap."]}, "run_times": {"this_property": ["r²SCAN single point (5 atoms, 250 k-points, spin-polarised, light settings): 8 s on 4 vCPUs (AMD EPYC).", "r²SCAN single point with exchange couplings (5 atoms, 1,500 k-points, spin-polarised): 4.7 min on 4 vCPUs (Intel Xeon).", "UppASD, classical Heisenberg Monte Carlo temperature scan with the model's ground state and spin waves (1 spin and 472 couplings per cell, supercells of some thousands of spins): 5.8 min on 2 vCPUs (AMD EPYC).", "Together these used 31 vCPU-minutes."]}}